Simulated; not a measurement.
{"subject": "Diffusion of Ta along the coincidence interface of W(001) with TiN(001)", "series": ["Solutes and the host's own atoms diffusing along the coincidence interface of W(001) with TiN(001), in which the moving element changes", "Diffusion of Ta along interfaces of W (bcc), in which the liner or cap changes"], "method": "Plane-wave PAW r²SCAN, at a cutoff of 510 eV, with no spin–orbit coupling, zero-point energy, tunnelling or entropy. The periodic cell has 143 sites and one defect, 9.0 Å from its images. Its size is fixed, as are the atoms at its second interface, 14.6 Å away through the W and 8.7 Å on the other side. The perfect crystal's cell has 128 sites, and meshes that are about as dense. A learned potential proposed the defect's forms and the hops between them, some of several atoms at once, from 4.5 Å into the W, where heights are negative, to 1.0 Å beyond the interface. The guest wasn't tried on the sites of the TiN or inside that, where it may lie lower. An optimiser of ours then relaxed on r²SCAN's forces the forms that might be lowest, and the forms and saddles of the lowest routes, aiming at 0.03 eV/Å, on 5 k-points and with a Gaussian smearing of 0.25 eV. Those runs had no spin. It passed by those of the host's hops that the potential, corrected by the case's DFT results, put about 0.3 eV or more under their route's top. For some lesser hop it found only a path that stays under the route's top, and no saddle. Hops in which atoms pass from site to site in a ring round the cell were left out. Each relaxed hop was traced from end to end, in steps that move no atom by more than about 1 Å, so a short one may have no points but its ends and its top. No frequencies were calculated. Each energy is a single point on 30 k-points, with a search for lower electronic states, extrapolated from a smearing of 0.15 eV. There the program solves a few k-points and interpolates to the rest, and the search's trials take a coarser mesh. The other methods are such single points on r²SCAN's deciding structures, on 30 k-points, scaled to their own volume of W: PBEsol (480 eV, lengths × 0.9952) and RPBE (480 eV, lengths × 1.0091). Lengths, charges and moments are r²SCAN's. A route is a chain of hops that carries Ta on without end, at least partly along the named direction, and its migration barrier is its highest point over that defect's lowest form. A guest and its vacancy or extra atom travel together, within about half the cell's width, so routes on which they part are left out. Each activation energy counts from the lowest state in its own cell, so where the interface binds the mover it can have a higher one than the crystal and still carry more. An activation energy adds the cost of forming that defect from the lowest state of Ta in the same cell, with the host's atoms taken from or given to the perfect crystal.", "known_errors": "In random cases without a gap, a second search, twice as hard and on another potential, changed the easiest direction's value by 0.03 eV on average (2% of the mean value), and by over 0.1 eV in 4 of 32, and the other direction's by 0.02 eV on average (1% of the mean value), and by over 0.1 eV in 3 of 32. In tests, mostly of metals' grain boundaries, a new search in a cell of about twice the area changed the easiest direction's value by 0.15 eV on average (8% of the mean value), and by over 0.1 eV in 7 of 12, and the other direction's by 0.13 eV on average (6% of the mean value), and by over 0.1 eV in 3 of 11. One ordered boundary or interface at 0 K isn't a real one, which is more disordered and has many routes.", "lab_check": "This sort missed its lab check, of activation energies along wires' interfaces. Differences between liners or caps were off by 0.39 eV, or 128% of their measured size. Real liners and caps are often amorphous, and ours are crystals.", "clean_interface": {"method": "r²SCAN", "surface_cells_of_wire_and_partner": [8, 9], "angle_between_their_shortest_lattice_vectors_deg": 45.0, "wire_strain_percent": 0, "partner_principal_strains_percent": [-0.2, -0.2], "wire_thickness_A": 14.6, "partner_thickness_A": 8.7, "wire_atoms_in_a_full_layer": 8, "wire_atoms_added_at_the_interface": -1, "wires_outer_layers": [{"atoms": 7, "spacing_from_the_partners_first_layer_A": 2.14}], "pairs_across_the_interface": {"W-N": {"shortest_A": 2.17, "within_2.8_A": {"pairs_per_nm2": 8.7, "mean_A": 2.23}}, "W-Ti": {"shortest_A": 2.57, "within_3.86_A": {"pairs_per_nm2": 39.8, "mean_A": 3.21}}}, "work_of_separation_J_m2": 2.54, "parted_face": "The faces keep the interface's own arrangement or number of atoms, so they aren't both perfect.", "work_of_adhesion_against_a_perfect_face_J_m2": 2.47, "work_of_parting_one_layer_within_the_wire_J_m2": 5.62, "found_by": "learned potentials' searches over translations and the number of the wire's atoms, with the lowest forms relaxed in r²SCAN. The orientation and termination were chosen, and the interface was kept sharp."}, "doubts": ["Some of these results are doubtful; see the notes after them."], "in_the_perfect_crystal": [{"defect": "Ta on a site", "searched": {"PET-MAD": {"starts": 5, "forms": 1}, "r²SCAN": {"forms": 1}}, "forms": [{"form": "A", "Ta": {"neighbours_A": {"W": [2.76, 2.76, 2.76, 2.76, 2.76, 2.76, 2.76, 2.76, 3.17, 3.17, 3.17, 3.17, 3.17, 3.17]}, "next_atom_beyond_those_A": 4.49, "Voronoi_volume_A3": 16.2, "from_the_nearest_W_site_A": 0.0, "Bader_charge_e": 0.81}, "over_the_lowest_form_eV": {"r²SCAN": 0.0}}], "lowest_form_over_the_lowest_state_of_Ta_here_eV": {"r²SCAN": 0.0, "PBEsol": 0.0, "RPBE": 0.0}}, {"defect": "Ta in place of W, with one W vacancy", "searched": {"PET-MAD": {"starts": 25, "forms": 6, "paths": 15}, "r²SCAN": {"forms": 5, "paths": 2, "further_tops_looked_at": 1}}, "forms": [{"form": "A", "Ta": {"neighbours_A": {"W": [2.76, 2.76, 2.76, 2.76, 2.76, 2.76, 2.76, 2.76, 3.17, 3.17, 3.17, 3.17, 3.2, 3.2]}, "next_atom_beyond_those_A": 4.48, "Voronoi_volume_A3": 16.2, "from_the_nearest_W_site_A": 0.0, "Bader_charge_e": 0.79}, "emptiest_W_site_before_it_was_emptied": {"neighbours_A": {"W": [2.74, 2.74, 2.74, 2.74, 2.74, 2.74, 2.74, 2.74, 3.17, 3.17, 3.17, 3.17, 3.17, 3.17]}, "next_atom_beyond_those_A": 4.48, "Voronoi_volume_A3": 15.9}, "nearest_atom_to_that_site_now_A": 2.71, "Ta_to_that_A": 6.34, "over_the_lowest_form_eV": {"r²SCAN": 0.0}}, {"form": "B", "Ta": {"neighbours_A": {"W": [2.76, 2.76, 2.76, 2.76, 2.76, 2.76, 2.76, 2.78, 3.17, 3.17, 3.17, 3.17, 3.17, 3.19]}, "next_atom_beyond_those_A": 4.48, "Voronoi_volume_A3": 16.2, "from_the_nearest_W_site_A": 0.0, "Bader_charge_e": 0.8}, "emptiest_W_site_before_it_was_emptied": {"neighbours_A": {"W": [2.74, 2.74, 2.74, 2.74, 2.74, 2.74, 2.74, 2.74, 3.17, 3.17, 3.17, 3.17, 3.17, 3.17]}, "next_atom_beyond_those_A": 4.48, "Voronoi_volume_A3": 15.9}, "nearest_atom_to_that_site_now_A": 2.71, "Ta_to_that_A": 5.25, "over_the_lowest_form_eV": {"r²SCAN": 0.01}}, {"form": "C", "Ta": {"neighbours_A": {"W": [2.76, 2.76, 2.76, 2.76, 2.76, 2.76, 2.77, 2.77, 3.16, 3.16, 3.16, 3.16, 3.18, 3.18]}, "next_atom_beyond_those_A": 4.47, "Voronoi_volume_A3": 16.2, "from_the_nearest_W_site_A": 0.01, "Bader_charge_e": 0.82}, "emptiest_W_site_before_it_was_emptied": {"neighbours_A": {"W": [2.74, 2.74, 2.74, 2.74, 2.74, 2.74, 2.74, 2.74, 3.17, 3.17, 3.17, 3.17, 3.17, 3.17]}, "next_atom_beyond_those_A": 4.48, "Voronoi_volume_A3": 15.9}, "nearest_atom_to_that_site_now_A": 2.71, "Ta_to_that_A": 4.47, "over_the_lowest_form_eV": {"r²SCAN": 0.02}}, {"form": "D", "Ta": {"neighbours_A": {"W": [2.74, 2.74, 2.74, 2.78, 2.78, 2.78, 2.84, 3.11, 3.11, 3.11, 3.22, 3.22, 3.22]}, "next_atom_beyond_those_A": 4.38, "Voronoi_volume_A3": 17.9, "from_the_nearest_W_site_A": 0.09, "Bader_charge_e": 0.87}, "emptiest_W_site_before_it_was_emptied": {"neighbours_A": {"W": [2.74, 2.74, 2.74, 2.74, 2.74, 2.74, 2.74, 2.74, 3.17, 3.17, 3.17, 3.17, 3.17, 3.17]}, "next_atom_beyond_those_A": 4.48, "Voronoi_volume_A3": 15.9}, "nearest_atom_to_that_site_now_A": 2.66, "Ta_to_that_A": 2.66, "over_the_lowest_form_eV": {"r²SCAN": 0.03}}, {"form": "E", "Ta": {"neighbours_A": {"W": [2.76, 2.76, 2.76, 2.76, 2.76, 2.76, 2.77, 2.79, 3.17, 3.17, 3.17, 3.18, 3.18, 3.18]}, "next_atom_beyond_those_A": 4.48, "Voronoi_volume_A3": 16.2, "from_the_nearest_W_site_A": 0.01, "Bader_charge_e": 0.8}, "emptiest_W_site_before_it_was_emptied": {"neighbours_A": {"W": [2.74, 2.74, 2.74, 2.74, 2.74, 2.74, 2.74, 2.74, 3.17, 3.17, 3.17, 3.17, 3.17, 3.17]}, "next_atom_beyond_those_A": 4.48, "Voronoi_volume_A3": 15.9}, "nearest_atom_to_that_site_now_A": 2.7, "Ta_to_that_A": 5.48, "over_the_lowest_form_eV": {"r²SCAN": 0.06}}], "lowest_form_over_the_lowest_state_of_Ta_here_eV": {"r²SCAN": 3.56, "PBEsol": 3.4, "RPBE": 3.19}, "main_hops": [{"hop": 1, "between_forms": ["D", "D"], "atoms_that_move_A": [["Ta", 2.57]], "Ta_at_the_top": {"neighbours_A": {"W": [2.7, 2.7, 2.7, 2.7, 2.7, 2.7]}, "next_atom_beyond_those_A": 3.4, "Voronoi_volume_A3": 20.0, "Bader_charge_e": 0.8}, "top_over_its_two_ends_eV": {"r²SCAN": [1.61, 1.61]}, "top_over_the_lowest_form_eV": {"r²SCAN": 1.64}}, {"hop": 2, "between_forms": ["D", "C"], "atoms_that_move_A": [["W", 2.68]], "W_at_the_top": {"neighbours_A": {"W": [2.67, 2.67, 2.67, 2.71, 2.71, 2.71]}, "next_atom_beyond_those_A": 3.23, "Voronoi_volume_A3": 19.6, "Bader_charge_e": 0.09}, "top_over_its_two_ends_eV": {"r²SCAN": [1.88, 1.89]}, "top_over_the_lowest_form_eV": {"r²SCAN": 1.91}}], "lowest_route_in_any_direction": {"hops_in_a_repeat": 7, "repeat_A": 2.74, "highest_hop": 2, "migration_barrier_eV": {"r²SCAN": 1.91, "PBEsol": 1.78, "RPBE": 1.69}}}, {"defect": "Ta as an interstitial, or on a site beside an interstitial W atom", "not_calculated": "The learned potential put this defect's forms, and any routes that it found, over 1 eV above another's."}], "at_the_interface": [{"defect": "Ta on a site", "searched": {"PET-MAD": {"starts": 39, "forms": 23}, "r²SCAN": {"forms": 8}}, "forms": [{"form": "A", "Ta": {"height_A": -0.96, "neighbours_A": {"N": [2.41, 2.58], "Ti": [2.62, 2.66], "W": [2.75, 2.76, 2.8, 2.84, 3.07, 3.07]}, "next_atom_beyond_those_A": 3.19, "Voronoi_volume_A3": 15.9, "from_the_nearest_W_site_A": 0.17, "Bader_charge_e": 0.73}, "over_the_lowest_form_eV": {"r²SCAN": 0.0}}, {"form": "B", "Ta": {"height_A": -1.02, "neighbours_A": {"N": [2.17]}, "next_atom_beyond_those_A": 2.62, "Voronoi_volume_A3": 16.8, "from_the_nearest_W_site_A": 0.08, "Bader_charge_e": 0.71}, "over_the_lowest_form_eV": {"r²SCAN": 0.09}}], "lowest_form_over_the_lowest_state_of_Ta_here_eV": {"r²SCAN": 0.0, "PBEsol": 0.0, "RPBE": 0.0}}, {"defect": "Ta in place of W, with one W vacancy", "searched": {"PET-MAD": {"starts": 292, "forms": 291, "paths": 482}, "r²SCAN": {"forms": 39, "paths": 8, "further_tops_looked_at": 5}}, "forms": [{"form": "A", "Ta": {"height_A": -0.99, "neighbours_A": {"N": [2.25, 2.76], "Ti": [2.62, 2.75], "W": [2.69, 2.72, 2.8, 2.84, 3.04]}, "next_atom_beyond_those_A": 3.15, "Voronoi_volume_A3": 16.3, "from_the_nearest_W_site_A": 0.06, "Bader_charge_e": 0.69}, "emptiest_W_site_before_it_was_emptied": {"height_A": -1.08, "neighbours_A": {"N": [2.17], "W": [2.55, 2.55], "Ti": [2.57]}, "next_atom_beyond_those_A": 2.88, "Voronoi_volume_A3": 16.2}, "nearest_atom_to_that_site_now_A": 2.3, "Ta_to_that_A": 3.07, "over_the_lowest_form_eV": {"r²SCAN": 0.0}}, {"form": "B", "Ta": {"height_A": -0.99, "neighbours_A": {"N": [2.25, 2.78], "Ti": [2.64, 2.72], "W": [2.72, 2.73, 2.8, 2.8]}, "next_atom_beyond_those_A": 3.08, "Voronoi_volume_A3": 16.4, "from_the_nearest_W_site_A": 0.08, "Bader_charge_e": 0.69}, "emptiest_W_site_before_it_was_emptied": {"height_A": -1.07, "neighbours_A": {"N": [2.18], "W": [2.58, 2.61, 2.76, 2.85], "Ti": [2.62, 2.94]}, "next_atom_beyond_those_A": 3.12, "Voronoi_volume_A3": 16.4}, "nearest_atom_to_that_site_now_A": 2.33, "Ta_to_that_A": 3.24, "over_the_lowest_form_eV": {"r²SCAN": 0.3}}, {"form": "C", "Ta": {"height_A": -2.39, "neighbours_A": {"W": [2.72, 2.78, 2.84, 2.85, 2.86, 2.88, 2.91, 3.13, 3.14, 3.19, 3.23, 3.32]}, "next_atom_beyond_those_A": 3.62, "Voronoi_volume_A3": 19.5, "from_the_nearest_W_site_A": 0.22, "Bader_charge_e": 0.88}, "emptiest_W_site_before_it_was_emptied": {"height_A": -1.05, "neighbours_A": {"N": [2.38, 2.9], "W": [2.61, 2.72, 2.77, 2.79, 3.05, 3.11], "Ti": [2.62, 2.67]}, "next_atom_beyond_those_A": 3.16, "Voronoi_volume_A3": 15.7}, "nearest_atom_to_that_site_now_A": 2.4, "Ta_to_that_A": 2.4, "over_the_lowest_form_eV": {"r²SCAN": 0.33}}], "lowest_form_over_the_lowest_state_of_Ta_here_eV": {"r²SCAN": 0.45, "PBEsol": 0.64, "RPBE": 0.34}, "main_hops": [{"hop": 1, "between_forms": ["B", "C"], "atoms_that_move_A": [["W", 3.07], ["Ta", 2.43]], "Ta_at_the_top": {"height_A": -1.07, "neighbours_A": {"N": [2.19], "W": [2.54, 2.78, 2.86], "Ti": [2.75, 2.85]}, "next_atom_beyond_those_A": 3.02, "Voronoi_volume_A3": 18.0, "Bader_charge_e": 0.73}, "top_over_its_two_ends_eV": {"r²SCAN": [3.33, 3.31]}, "top_over_the_lowest_form_eV": {"r²SCAN": 3.63}}], "lowest_route_along_[010]": {"hops_in_a_repeat": 19, "repeat_A": {"[010]": 6.34, "[-100]": 6.34}, "highest_hop": 1, "migration_barrier_eV": {"r²SCAN": 3.63, "PBEsol": 3.46, "RPBE": 3.33}}, "lowest_route_along_[-100]": {"hops_in_a_repeat": 19, "repeat_A": {"[010]": 6.34, "[-100]": 6.34}, "highest_hop": 1, "migration_barrier_eV": {"r²SCAN": 3.63, "PBEsol": 3.46, "RPBE": 3.33}}}, {"defect": "Ta as an interstitial, or on a site beside an interstitial W atom", "searched": {"PET-MAD": {"starts": 329, "forms": 97, "paths": 559}, "r²SCAN": {"forms": 23, "paths": 6, "further_tops_looked_at": 2}}, "forms": [{"form": "A", "Ta": {"height_A": -1.09, "neighbours_A": {"N": [2.21]}, "next_atom_beyond_those_A": 2.76, "Voronoi_volume_A3": 17.7, "from_the_nearest_W_site_A": 0.08, "Bader_charge_e": 0.93}, "W_atom_farthest_off_a_site": {"height_A": -0.63, "neighbours_A": {"N": [1.95]}, "next_atom_beyond_those_A": 2.48, "Voronoi_volume_A3": 14.4, "from_the_nearest_W_site_A": 1.6}, "Ta_to_that_A": 3.17, "host_atoms_well_off_their_sites": 2, "over_the_lowest_form_eV": {"r²SCAN": 0.0}}, {"form": "B", "Ta": {"height_A": -1.02, "neighbours_A": {"N": [2.24], "Ti": [2.64, 2.83], "W": [2.68, 2.72, 2.81, 2.87]}, "next_atom_beyond_those_A": 3.06, "Voronoi_volume_A3": 16.5, "from_the_nearest_W_site_A": 0.13, "Bader_charge_e": 0.73}, "W_atom_farthest_off_a_site": {"height_A": -1.23, "neighbours_A": {"N": [2.48, 3.08], "Ti": [2.52], "W": [2.54, 2.61, 2.7, 2.75, 2.83, 2.93, 3.03], "Ta": [3.11]}, "next_atom_beyond_those_A": 3.3, "Voronoi_volume_A3": 15.7, "from_the_nearest_W_site_A": 2.33}, "Ta_to_that_A": 3.11, "host_atoms_well_off_their_sites": 1, "over_the_lowest_form_eV": {"r²SCAN": 0.02}}, {"form": "C", "Ta": {"height_A": -1.02, "neighbours_A": {"N": [2.25], "Ti": [2.64, 2.83], "W": [2.68, 2.72, 2.81, 2.88]}, "next_atom_beyond_those_A": 3.05, "Voronoi_volume_A3": 16.5, "from_the_nearest_W_site_A": 0.14, "Bader_charge_e": 0.73}, "W_atom_farthest_off_a_site": {"height_A": -1.24, "neighbours_A": {"N": [2.48, 3.1], "Ti": [2.53], "W": [2.54, 2.6, 2.7, 2.75, 2.83, 2.94, 3.03], "Ta": [3.09]}, "next_atom_beyond_those_A": 3.31, "Voronoi_volume_A3": 15.7, "from_the_nearest_W_site_A": 2.34}, "Ta_to_that_A": 3.09, "host_atoms_well_off_their_sites": 1, "over_the_lowest_form_eV": {"r²SCAN": 0.03}}, {"form": "D", "Ta": {"height_A": -0.7, "neighbours_A": {"N": [1.99]}, "next_atom_beyond_those_A": 2.49, "Voronoi_volume_A3": 15.0, "from_the_nearest_W_site_A": 1.09, "Bader_charge_e": 0.72}, "W_atom_farthest_off_a_site": {"height_A": -0.62, "neighbours_A": {"N": [1.94]}, "next_atom_beyond_those_A": 2.46, "Voronoi_volume_A3": 14.4, "from_the_nearest_W_site_A": 1.66}, "Ta_to_that_A": 2.64, "host_atoms_well_off_their_sites": 1, "over_the_lowest_form_eV": {"r²SCAN": 0.78}}], "lowest_form_over_the_lowest_state_of_Ta_here_eV": {"r²SCAN": 0.93, "PBEsol": 0.75, "RPBE": 0.76}, "main_hops": [{"hop": 1, "between_forms": ["C", "D"], "atoms_that_move_A": [["W", 3.07], ["Ta", 2.82], ["W", 1.72]], "Ta_at_the_top": {"height_A": -0.75, "neighbours_A": {"N": [2.13, 2.53], "W": [2.57, 2.68, 2.86], "Ti": [2.6, 2.64]}, "next_atom_beyond_those_A": 3.05, "Voronoi_volume_A3": 17.0, "Bader_charge_e": 0.83}, "top_over_its_two_ends_eV": {"r²SCAN": [2.64, 1.89]}, "top_over_the_lowest_form_eV": {"r²SCAN": 2.67}}], "lowest_route_along_[010]": {"hops_in_a_repeat": 7, "repeat_A": {"[010]": 6.34, "[-100]": 6.34}, "highest_hop": 1, "migration_barrier_eV": {"r²SCAN": 2.67, "PBEsol": 2.58, "RPBE": 2.61}}, "lowest_route_along_[-100]": {"hops_in_a_repeat": 7, "repeat_A": {"[010]": 6.34, "[-100]": 6.34}, "highest_hop": 1, "migration_barrier_eV": {"r²SCAN": 2.67, "PBEsol": 2.58, "RPBE": 2.61}}}], "result": {"in the perfect crystal": {"carried_in_r²SCAN_by": "Ta in place of W, with one W vacancy", "activation_energy_eV": {"r²SCAN": 5.48, "PBEsol": 5.17, "RPBE": 4.89}}, "along [010]": {"carried_in_r²SCAN_by": "Ta as an interstitial, or on a site beside an interstitial W atom", "activation_energy_eV": {"r²SCAN": 3.6, "PBEsol": 3.33, "RPBE": 3.37}}, "along [-100]": {"carried_in_r²SCAN_by": "Ta as an interstitial, or on a site beside an interstitial W atom", "activation_energy_eV": {"r²SCAN": 3.6, "PBEsol": 3.33, "RPBE": 3.37}}, "segregation_energy_eV_negative_if_bound": {"r²SCAN": -0.11, "PBEsol": -0.13, "RPBE": -0.1}, "easiest_top_over_the_lowest_state_in_the_perfect_crystal_eV": {"r²SCAN": 3.49, "PBEsol": 3.2, "RPBE": 3.28}, "easiest_direction_less_the_perfect_crystal_eV": {"r²SCAN": -1.88, "PBEsol": -1.84, "RPBE": -1.51}, "agreement": "The methods agree on the sign. In r²SCAN, PBEsol and RPBE the activation energy is lower along the interface. They span 0.37 eV, or 20% of the largest.", "with_the_segregation_energy_counted": {"about": "That difference plus the segregation energy is the change in the activation energy of the flux of Ta, while it's dilute and in equilibrium with the perfect crystal. A strongly bound one soon fills its sites, and then gains less.", "easiest_direction_less_the_perfect_crystal_eV": {"r²SCAN": -1.98, "PBEsol": -1.97, "RPBE": -1.61}, "agreement": "The methods agree on the sign. In r²SCAN, PBEsol and RPBE that flux has a lower activation energy along the interface. They span 0.37 eV, or 19% of the largest."}, "log10_rates": {"about": "The common logarithm of (kT/h) exp(−E/kT), per second, with that activation energy as E. The prefactor is assumed, and entropies and correlation are left out, so it may be off by a few powers of ten.", "at_100_C": {"easiest direction": {"r²SCAN": -35.7, "PBEsol": -32.1, "RPBE": -32.6, "spread": 3.6}, "perfect crystal": {"r²SCAN": -61.1, "PBEsol": -56.9, "RPBE": -53.2, "spread": 7.9}}, "at_400_C": {"easiest direction": {"r²SCAN": -13.8, "PBEsol": -11.8, "RPBE": -12.1, "spread": 2.0}, "perfect crystal": {"r²SCAN": -27.9, "PBEsol": -25.6, "RPBE": -23.5, "spread": 4.4}}}}, "structures": {"of": "Ta as an interstitial, or on a site beside an interstitial W atom, at the interface, relaxed in r²SCAN", "cell_A": [[6.3378, 6.3378, 0.0], [-6.3378, 6.3378, 0.0], [-0.3245, -0.1591, 23.2528]], "interface_at_z_A": 11.63, "symbols": "Ti N Ti N Ti N Ti N Ti N Ti N Ti N Ti N Ti N W W W W W W W W Ti N Ti N Ti N Ti N Ti N Ti N Ti N Ti N Ti N Ti N Ti N Ti N Ti N Ti N Ti N Ti N Ti N Ti N Ti N Ti N Ti N Ti N Ti N Ti N Ti N Ti N Ti N W W W W W W W W W W W W W W W W W W W W W W W W W W W W W W W W W W W W W W W W W W W W W W W W W W W W W W W W W W W W W W W Ta", "lowest_form_A": [[6.41, -4.27, 19.05], [-0.03, -0.02, 19.1], [2.07, -0.14, 19.0], [2.14, -2.21, 19.09], [4.22, -2.2, 18.96], [4.22, -4.28, 18.87], [10.56, -0.16, 19.13], [4.22, 4.1, 19.36], [6.41, 4.2, 19.0], [6.3, 1.95, 19.12], [8.38, 2.06, 19.04], [8.47, -0.02, 19.1], [8.36, -2.13, 18.97], [2.14, 1.96, 19.13], [4.22, 2.05, 19.14], [4.22, -0.14, 18.91], [6.37, -0.15, 19.0], [6.3, -2.21, 19.07], [5.82, -5.66, 21.23], [5.84, -2.35, 21.23], [2.57, -2.35, 21.23], [2.66, 0.99, 21.28], [9.19, -2.43, 21.35], [8.93, 0.67, 21.23], [5.76, 1.0, 21.26], [5.55, 3.93, 21.37], [6.25, 2.09, 12.89], [6.24, -0.04, 12.57], [8.29, -0.2, 12.78], [8.44, -2.24, 12.6], [4.24, 4.08, 12.88], [4.2, 2.04, 12.85], [4.2, -0.12, 12.71], [4.13, -2.17, 12.54], [6.29, -2.21, 12.6], [6.31, -4.36, 12.56], [2.04, 2.05, 12.72], [2.11, -0.04, 12.7], [2.0, -2.16, 12.86], [8.39, 2.02, 12.91], [4.26, -4.22, 12.75], [10.51, -0.1, 12.93], [0.01, -0.15, 12.86], [6.28, 4.14, 12.75], [6.3, -0.1, 14.79], [6.3, -2.2, 14.71], [8.42, -2.21, 14.83], [2.08, 2.03, 14.85], [4.15, 1.99, 14.87], [4.2, -0.1, 14.81], [4.2, -2.2, 14.76], [4.21, -4.3, 14.83], [6.31, -4.31, 14.76], [-0.03, -0.08, 14.89], [2.12, -0.06, 14.84], [2.09, -2.19, 14.87], [8.44, 2.0, 14.86], [8.41, -0.1, 14.87], [10.52, -0.08, 14.86], [4.19, 4.13, 14.92], [6.3, 4.14, 14.9], [6.3, 2.02, 14.91], [6.31, -2.22, 16.89], [6.34, -4.31, 16.92], [2.12, 2.02, 17.0], [2.1, -0.08, 16.94], [4.22, -0.05, 16.96], [4.21, -2.2, 16.89], [4.22, -4.35, 16.97], [10.55, -0.11, 17.0], [-0.04, -0.05, 16.98], [6.32, 4.14, 16.98], [2.11, -2.21, 16.94], [8.42, 2.02, 16.97], [8.45, -0.07, 16.98], [8.43, -2.21, 16.93], [4.2, 4.12, 17.05], [4.21, 2.04, 17.01], [6.28, 2.01, 17.0], [6.32, -0.1, 16.92], [7.37, -3.94, 22.74], [7.38, -0.79, 22.73], [4.22, -0.78, 22.7], [4.22, 2.36, 22.88], [10.55, -0.75, 22.81], [4.22, -3.96, 22.7], [7.41, 2.39, 22.74], [1.06, -0.79, 22.73], [9.29, -2.2, 1.12], [9.3, 0.97, 1.1], [6.15, 0.94, 1.1], [6.15, 4.13, 1.12], [6.14, -5.37, 1.09], [6.13, -2.21, 1.09], [2.98, -2.21, 1.08], [2.96, 0.94, 1.1], [10.9, -0.62, 2.66], [4.56, -3.79, 2.64], [7.74, 2.54, 2.64], [1.4, -0.63, 2.65], [7.72, -3.8, 2.65], [7.73, -0.63, 2.66], [4.56, -0.63, 2.64], [4.56, 2.54, 2.68], [9.33, 0.96, 4.24], [2.99, -2.21, 4.22], [6.16, 4.12, 4.22], [6.16, -5.38, 4.22], [6.16, -2.21, 4.24], [6.16, 0.95, 4.23], [2.99, 0.95, 4.23], [9.32, -2.22, 4.23], [4.59, -3.8, 5.8], [4.59, -0.63, 5.78], [1.42, -0.62, 5.79], [7.75, -3.8, 5.78], [7.75, -0.63, 5.81], [7.76, 2.53, 5.76], [4.58, 2.53, 5.8], [10.91, -0.62, 5.76], [6.18, -2.21, 7.4], [6.15, 0.92, 7.36], [3.01, 0.95, 7.38], [9.32, -2.25, 7.36], [9.34, 0.95, 7.42], [3.04, -2.19, 7.35], [6.18, 4.11, 7.3], [6.21, -5.36, 7.35], [7.8, -0.61, 9.06], [4.57, 2.5, 8.99], [11.03, -0.72, 8.73], [4.59, -3.83, 9.04], [4.64, -0.66, 8.92], [1.45, -0.62, 8.95], [7.74, -3.76, 8.93], [8.49, 1.87, 10.97], [3.28, -2.16, 10.52], [4.0, 6.36, 10.99], [6.28, -5.15, 10.53], [6.13, 0.76, 10.53], [2.96, 0.85, 10.48], [9.19, -2.31, 10.53], [7.68, 2.63, 8.74], [6.2, 4.12, 10.54]], "top_of_the_easiest_route_A": [[6.41, -4.27, 19.05], [-0.03, -0.02, 19.1], [2.07, -0.14, 19.0], [2.14, -2.21, 19.09], [4.22, -2.2, 18.96], [4.22, -4.28, 18.87], [10.56, -0.16, 19.13], [4.22, 4.1, 19.36], [6.41, 4.2, 19.0], [6.3, 1.95, 19.12], [8.38, 2.06, 19.04], [8.47, -0.02, 19.1], [8.36, -2.13, 18.97], [2.14, 1.96, 19.13], [4.22, 2.05, 19.14], [4.22, -0.14, 18.91], [6.37, -0.15, 19.0], [6.3, -2.21, 19.07], [5.82, -5.66, 21.23], [5.84, -2.35, 21.23], [2.57, -2.35, 21.23], [2.66, 0.99, 21.28], [9.19, -2.43, 21.35], [8.93, 0.67, 21.23], [5.76, 1.0, 21.26], [5.55, 3.93, 21.37], [6.04, 2.03, 12.84], [6.27, -0.2, 12.48], [8.31, -0.31, 12.86], [8.38, -2.32, 12.66], [4.16, 4.05, 12.79], [4.04, 1.86, 12.62], [4.19, -0.24, 12.68], [4.01, -2.28, 12.59], [6.15, -2.39, 12.8], [6.23, -4.43, 12.66], [1.99, 1.99, 12.77], [1.99, -0.16, 12.84], [1.91, -2.29, 12.78], [8.24, 1.92, 12.8], [4.07, -4.3, 12.74], [10.45, -0.13, 12.87], [-0.08, -0.18, 12.83], [6.2, 4.09, 12.7], [6.25, -0.17, 14.79], [6.26, -2.27, 14.84], [8.39, -2.27, 14.87], [2.03, 1.96, 14.85], [4.11, 1.95, 14.81], [4.15, -0.16, 14.79], [4.12, -2.27, 14.77], [4.12, -4.37, 14.82], [6.26, -4.38, 14.82], [-0.08, -0.14, 14.88], [2.07, -0.14, 14.83], [2.02, -2.26, 14.84], [8.34, 1.94, 14.8], [8.37, -0.16, 14.9], [10.47, -0.13, 14.85], [4.14, 4.08, 14.88], [6.23, 4.09, 14.88], [6.24, 1.96, 14.88], [6.28, -2.24, 16.9], [6.31, -4.34, 16.94], [2.11, 1.98, 16.98], [2.07, -0.12, 16.95], [4.19, -0.07, 16.96], [4.18, -2.23, 16.9], [4.18, -4.37, 16.97], [10.52, -0.14, 16.99], [-0.07, -0.09, 16.99], [6.29, 4.11, 16.96], [2.08, -2.24, 16.94], [8.39, 1.99, 16.95], [8.43, -0.09, 16.98], [8.41, -2.24, 16.95], [4.19, 4.09, 17.04], [4.18, 2.01, 16.98], [6.25, 1.98, 16.97], [6.3, -0.12, 16.92], [7.4, -3.91, 22.75], [7.4, -0.76, 22.73], [4.25, -0.74, 22.71], [4.24, 2.39, 22.88], [10.58, -0.72, 22.81], [4.25, -3.92, 22.7], [7.43, 2.42, 22.74], [1.1, -0.75, 22.73], [9.35, -2.14, 1.12], [9.36, 1.03, 1.1], [6.2, 1.0, 1.11], [6.21, 4.2, 1.12], [6.2, -5.31, 1.1], [6.18, -2.15, 1.09], [3.04, -2.14, 1.09], [3.01, 1.0, 1.11], [10.98, -0.53, 2.66], [4.64, -3.7, 2.64], [7.82, 2.63, 2.65], [1.48, -0.54, 2.66], [7.8, -3.71, 2.66], [7.81, -0.54, 2.66], [4.64, -0.54, 2.65], [4.64, 2.63, 2.69], [9.44, 1.07, 4.23], [3.1, -2.09, 4.23], [6.27, 4.24, 4.23], [6.27, -5.26, 4.23], [6.26, -2.09, 4.23], [6.27, 1.07, 4.24], [3.09, 1.07, 4.24], [9.43, -2.1, 4.24], [4.72, -3.65, 5.81], [4.72, -0.47, 5.81], [1.55, -0.48, 5.82], [7.88, -3.66, 5.8], [7.88, -0.49, 5.78], [7.9, 2.68, 5.78], [4.72, 2.67, 5.82], [11.06, -0.5, 5.77], [6.3, -2.03, 7.38], [6.35, 1.14, 7.39], [3.15, 1.12, 7.38], [9.5, -2.1, 7.35], [9.55, 1.14, 7.37], [3.18, -2.02, 7.38], [6.36, 4.26, 7.34], [6.35, -5.21, 7.37], [8.05, -0.41, 8.85], [7.97, 2.82, 8.88], [4.78, 2.71, 9.03], [11.2, -0.55, 8.77], [4.77, -3.6, 9.04], [4.77, -0.36, 8.97], [1.6, -0.42, 9.03], [7.87, -3.62, 8.94], [10.22, 0.19, 10.91], [3.3, -2.0, 10.5], [6.3, 4.34, 10.52], [6.34, -5.0, 10.57], [6.47, -1.54, 10.43], [3.25, 1.19, 10.52], [9.23, -2.13, 10.48], [7.57, 1.27, 10.88]]}, "notes_on_the_results": {"doubts": ["For Ta as an interstitial, or on a site beside an interstitial W atom, at the interface: at its highest point in either direction the two sides have sheared by 0.4 Å, which one defect couldn't do to a wide interface, so that barrier may depend on the cell's width.", "For Ta as an interstitial, or on a site beside an interstitial W atom, at the interface: its highest hop along [010] moves 3 atoms at once, by 7.6 Å in all, in a cell only 9.0 Å wide, so its barrier may depend on that width.", "For Ta as an interstitial, or on a site beside an interstitial W atom, at the interface: its highest hop along [-100] moves 3 atoms at once, by 7.6 Å in all, in a cell only 9.0 Å wide, so its barrier may depend on that width."]}, "run_times": ["search for forms and paths on the learned potential PET-MAD, 24 runs (127 to 144 atoms): 1 to 4,774 s each on 8 vCPUs (AMD EPYC 9755).", "search for forms and paths on the learned potential PET-MAD, 2 runs (142 to 144 atoms): 8,209 to 10,494 s each on 16 vCPUs (AMD EPYC 9755).", "force constants on the learned potential PET-MAD, from which DFT's optimiser starts, 21 runs (142 to 144 atoms): 43 to 506 s each on 8 vCPUs (AMD EPYC 9755).", "r²SCAN relaxations of forms, paths and saddles in the DFT code, 22 runs (142 to 144 atoms): 18 to 588 s each on one H100.", "r²SCAN single point, with a search for lower electronic states, in the DFT code, 19 runs (127 to 144 atoms): 36 to 59 s each on one H100.", "PBEsol stresses of the perfect crystal, for its lattice, in the DFT code (1 atoms): 4 s on 16 vCPUs (AMD EPYC).", "PBEsol single point, with a search for lower electronic states, in the DFT code, 10 runs (127 to 144 atoms): 16 to 29 s each on one H100.", "RPBE stresses of the perfect crystal, for its lattice, in the DFT code (1 atoms): 5 s on 16 vCPUs (AMD EPYC).", "RPBE single point, with a search for lower electronic states, in the DFT code, 10 runs (127 to 144 atoms): 15 to 36 s each on one H100.", "r²SCAN single point, with a search for lower electronic states, in the DFT code, 2 runs (128 to 143 atoms): 710 to 775 s each on 16 vCPUs (Intel Xeon).", "PBEsol single point, with a search for lower electronic states, in the DFT code, 2 runs (128 to 143 atoms): 151 to 383 s each on 16 vCPUs (Intel Xeon).", "RPBE single point, with a search for lower electronic states, in the DFT code, 2 runs (128 to 143 atoms): 161 to 358 s each on 16 vCPUs (AMD EPYC 9R45, Intel Xeon).", "r²SCAN relaxations of forms, paths and saddles in the DFT code, 8 runs (127 to 128 atoms): 304 to 1,738 s each on 8 vCPUs (AMD EPYC 9755)."]}